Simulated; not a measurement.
{"title": "A matched pair for the selective deposition of HfO₂: Hf(OiPr)₄, with no inhibitor, on TiN(100) and on SiO₂", "precursor": "Hf(OiPr)₄ [tetraisopropoxohafnium]", "series": ["Selective deposition: Hf(OiPr)₄ [tetraisopropoxohafnium], with no inhibitor, on two surfaces. The first is each member in turn, and the second is amorphous SiO₂ with 4.1 OH per nm²", "Selective deposition: each precursor, with no inhibitor, on two surfaces. The first is bare TiN(100), and the second is amorphous SiO₂ with 4.1 OH per nm²"], "method": "Plane-wave PAW DFT, on periodic slabs. Learned potentials quenched any glass and proposed the poses and paths, and r²SCAN+rVV10 refined the lowest, so it gives the structures, bond lengths and charges. The other functionals' energies are single points on those structures, with hybrids only where the slab has a gap. A lower pose or path may exist, and only a few sorts of first reaction were searched.", "known_errors": "Such calculations failed our test of whether they predict a measured selectivity. A kinetic rule, which we fixed beforehand, turned their energies into a call of growth on one surface, on the other, or with no selectivity. It was right for 22 of 50 published cases (44%), where always saying “no selectivity” is right for 25. Of the 25 selective cases it got 6 and had 3 backwards, and it called 9 of the other 25 selective. Where all the functionals agreed it was right for 19 of 38. On 24 further cases it got 11, as does that same guess. This tests the slabs, the energies and that rule together, and says nothing of any one energy's accuracy. The simpler comparisons of rates that are given here weren't tested themselves, and neither they nor the methods' agreement should be read as a forecast of whether or where a film grows. Each surface is one small, ideal patch, which is taken to stay as it is. A rate is that of the most reactive site that was found, however scarce, so a face with few such sites can seem as reactive as one with many. Steps, grain boundaries, dirt, later reactions, the precursor's decomposition in the gas and the growth of nuclei are left out, so a ratio of first steps' rates isn't a film's selectivity. This method's transition states missed our check against measurements: r²SCAN+rVV10 put 18 of 19, mostly of small molecules on silicon and metals, lower against the gas than experiments do, and was off by 0.38 eV on average (76% of their mean size, or 3.7 decades in a rate at 250 °C), and rev-vdW-DF2 by 0.30 eV (59%). A second check judged r²SCAN+rVV10's mean errors by pass marks that we fixed beforehand. Its measurements are mostly of small molecules, and its desorptions mostly of weakly bound ones, near 200 K. The 55 free-energy barriers to desorption from metals were 22% off, mostly too high, which passes, but is no better than guessing one value for all (rev-vdW-DF2 was 30% off, mostly too low, and misses). Without Au and Ag r²SCAN+rVV10's error is 32%, which would miss. The 31 on bare oxides and graphite were 18% off, which passes (rev-vdW-DF2 was 29% off, and misses). The 20 prefactors of desorption were 1.5 decades off, mostly too high, which only just passes, but is no better than guessing one value for all. The 16 free-energy barriers to a first reaction on metals were 26% off, mostly too low, which misses (rev-vdW-DF2 was 26% off, mostly too low, and misses). The 14 free-energy barriers to a layer's decomposition on metals were 51% off, mostly too high, which misses, and is no better than guessing one value for all (rev-vdW-DF2 was 50% off, and misses). The worst was four times too high, in a perfect layer that left its fragments no free site, and 3 more layers gave no value. The 10 chances that a precursor reacts at a collision were 4.2 decades off, too high in 8, which misses, and is no better than guessing one value for all (rev-vdW-DF2 was 4.0 decades off, too high in 8, and misses). About half of those references are our estimates from the dose that saturates a face, whereas the calculation is for its best site. The 12 chances that H₂ or CH₄ reacts at a collision with a metal were 1.6 decades off, too high in 12, which passes (rev-vdW-DF2 was 1.0 decades off, too high in 10, and passes). The 43 full layers' densities were 27% off, which misses. On metals the outcome was right for 42 of 43 molecules that react on heating, and 18 of 27 that leave whole, which misses. Another 5 of its slowest cases hadn't ended. No rate was checked for a precursor of Mo, Ru or Hf, on a native oxide, or for any precursor on a layer. The SiO₂ slab isn't in its lowest form. The values here count from the slab as it was prepared, unless they say otherwise.", "definitions": "Energies are electronic ones, in eV, with no zero-point term. A binding energy, a top and a reaction energy count from the surface and the molecule apart, and are negative where they lie lower. A reaction's top is its highest saddle, or what stands in for one, and its products may lie higher still. Its barrier is that top above the whole molecule's bound state, as it's given. No barrier was searched between that state and the gas or a path's start, so the desorption barrier is taken as the binding's size. A reaction's values are those of the site where its path was followed, and its product may lie lower at another. A table of the fastest reaction's rates takes each method's own fastest at each temperature. A star marks what is bound to the surface, and ·H a molecule or ligand that has taken up a hydrogen.", "rates": {"about": "Rates are by transition-state theory, from each named method's energies on r²SCAN+rVV10's structures, with a value for each temperature. The spread is the range of the methods' logarithms. rev-vdW-DF2 and optB88-vdW are close kin, so their agreement shows little. Gases are ideal, with their translation, rigid rotation, symmetry number and spin. Calculated vibrations are r²SCAN+rVV10's harmonic ones, of the whole molecule and of the surface's light atoms that it engages. A small imaginary one counts as real, and any under 50 cm⁻¹ is raised to that. Estimated vibrations come from a rule of ours, which turns a gas's rigid motions into soft vibrations and is fitted to calculated ones, so their prefactors are only typical ones. On 919 calculated states, most of them outside that fit, it misses the free energy's thermal part by 12% on average (about 13-fold in a rate at 280 °C), and by far more with bulky ligands, so it's shifted to match a like calculated state where there is one. Every site is taken to cover 0.2 nm², to match the calculated one, to ignore its neighbours and to trap each molecule that strikes it while it's empty. Desorption follows from that by detailed balance. “At once” marks a constant over kT/h, about 10¹³ s⁻¹, where this theory fails and no spread is given. A reaction's rate is how fast an unreacted site is converted for good, if that were its only reaction. A product can fall back until its by-product leaves, or until a further step uses it up, which is assumed to take a second. Only the time that a site spends unreacted is counted, so a rate can exceed that step's. An H atom that splits off an arriving molecule on a metal is assumed not to return. The rate includes the wait for a molecule, so it can't exceed the collisions, and methods that all reach that limit may still differ on the barrier. Tunnelling, other conformers and a weakly bound molecule's free gliding are left out, so the spread isn't the whole error. These are single steps on an ideal face, and not rates of growth.", "celsius": [150, 250, 350], "pressures_Pa": {"precursor": 10}}, "surfaces": {"TiN(100)": {"is": "bare TiN(100)", "work_function_eV": {"r²SCAN+rVV10": 2.78}}, "SiO₂": {"is": "amorphous SiO₂ with 4.1 OH per nm²", "note": "This is one patch of 1.5 nm² of one glass, whose sites differ from each other and from other patches'. It has strained small rings, and hollows about 5 Å deep.", "slab's_band_edges_from_the_vacuum_eV": {"r²SCAN+rVV10": {"highest_filled": -8.15, "lowest_empty": -1.93}, "HSE06-D3(BJ)": {"highest_filled": -9.09, "lowest_empty": -1.75}}}}, "precursor_on_the_clean_surfaces": {"TiN(100)": {"cell": "1.78 nm², 160 atoms before the gas, 3×3 k-points and 540 eV", "whole_molecule": {"held_by": "1 bond between its Hf and the face's N and 4 bonds between its O and the face's Ti", "shortest_distances_Å": {"its Hf to the face's N": 1.98, "its O to the face's Ti": 2.18}, "its_most_stretched_bond": "Hf–O, by 8%", "bader_charge_of_the_bound_molecule_e": -0.53, "binding_energy_eV": {"r²SCAN+rVV10": -4.1, "rev-vdW-DF2": -3.4, "optB88-vdW": -3.85, "spread": "0.70 eV (17%)"}, "vibrations": "calculated", "desorption": {"log10_prefactor_per_second_at_250_C": 23.6, "log10_rate_constant_per_second": {"r²SCAN+rVV10": [-24.7, -15.5, -9.2], "rev-vdW-DF2": [-16.4, -8.7, -3.6], "optB88-vdW": [-21.7, -13.1, -7.2], "spread": [8.3, 6.8, 5.6]}}}, "fastest_reaction_by_r²SCAN+rVV10_at_250_C": {"equation": "Hf(OiPr)₄ → C₁₂H₂₇HfO₄* + H*, by C–H scission, on the face's metal atoms", "doubts": ["Some of these results are doubtful; see the notes after them."], "sort": "scission of one of its C–H bonds on the face's metal atoms", "lengths_at_its_top_Å": {"C–H, parting": 1.72}, "bader_charge_of_the_gas's_atoms_at_its_end_e": -1.48, "reaction_energy_eV": {"r²SCAN+rVV10": -3.34, "rev-vdW-DF2": -2.43, "optB88-vdW": -2.98, "spread": "0.91 eV (27%)"}, "vibrations": "calculated", "log10_prefactor_per_second_at_250_C": 12.4, "notes_on_the_results": {"doubts": ["By r²SCAN+rVV10 at 250 °C its H could return within a second, so its rate holds only if that H is carried off."]}}, "other_reactions": [{"equation": "Hf(OiPr)₄ → C₁₂H₂₇HfO₄* + H*, by C–H scission, with the H going to the face's N", "r²SCAN+rVV10": {"reaction_energy_eV": -3.0}, "notes_on_the_results": {"doubts": ["At 250 °C its product mostly falls back."]}}, {"equation": "Hf(OiPr)₄ → Hf(OiPr)₃* + OiPr*", "doubts": ["Some of these results are doubtful; see the notes after them."], "r²SCAN+rVV10": {"reaction_energy_eV": -2.68}, "notes_on_the_results": {"doubts": ["At 250 °C its product mostly falls back.", "Its reaction energy is that of a lower form of the product, to which no way was calculated."]}}]}, "SiO₂": {"cell": "1.45 nm², 101 atoms before the gas, 1×1 k-points and 540 eV", "whole_molecule": {"held_by": "1 bond between its Hf and the face's O and 2 hydrogen bonds between its O and the face's H", "shortest_distances_Å": {"its Hf to the face's O": 2.4, "its O to the face's H": 1.46}, "its_most_stretched_bond": "Hf–O, by 5%", "bader_charge_of_the_bound_molecule_e": 0.12, "binding_energy_eV": {"r²SCAN+rVV10": -1.68, "rev-vdW-DF2": -1.48, "optB88-vdW": -1.9, "HSE06-D3(BJ)": -1.7, "ωB97M-V": -1.64, "spread": "0.42 eV (25%)"}, "vibrations": "calculated", "desorption": {"log10_prefactor_per_second_at_250_C": 21.3, "log10_rate_constant_per_second": {"r²SCAN+rVV10": [1.7, 5.5, 8.0], "rev-vdW-DF2": [4.1, 7.4, 9.6], "optB88-vdW": [-0.9, 3.3, 6.2], "HSE06-D3(BJ)": [1.5, 5.3, 7.8], "ωB97M-V": [2.2, 5.8, 8.3], "spread": [5.0, 4.1, 3.4]}}}, "fastest_reaction_by_r²SCAN+rVV10_at_250_C": {"equation": "O–H* + Hf(OiPr)₄ → O–Hf(OiPr)₃* + iPrOH", "doubts": ["Some of these results are doubtful; see the notes after them."], "sort": "exchange of its OiPr with the face's O–H", "lengths_at_its_top_Å": {"O–H, parting": 1.12, "H–O, forming": 1.31, "Hf–O, forming": 2.34}, "reaction_energy_with_the_by_product_in_the_gas_eV": {"r²SCAN+rVV10": -1.2, "rev-vdW-DF2": -1.12, "optB88-vdW": -1.41, "HSE06-D3(BJ)": -1.34, "ωB97M-V": -1.22, "spread": "0.29 eV (24%)"}, "desorption_barrier_of_the_by_product_eV": {"r²SCAN+rVV10": 0.94, "rev-vdW-DF2": 0.81, "optB88-vdW": 1.0, "HSE06-D3(BJ)": 0.83, "ωB97M-V": 0.94, "spread": "0.19 eV (20%)"}, "vibrations": "calculated", "log10_prefactor_per_second_at_250_C": 12.2, "notes_on_the_results": {"doubts": ["Another proposed path, which might be lower, came to nothing in DFT."]}}}}, "comparison": {"about": "These are calculated steps on ideal slabs, and no forecast of whether or where a film grows, even where the methods agree. A rule that we built on such steps called 22 of 50 published cases of selective deposition rightly (44%), where always saying “no selectivity” gets 25. What follows comes from the same states as the rates above. The precursor's uptake is how often an empty site gains it for at least a second. Where the bound molecule stays that long, every collision is assumed to count, less any that a calculated saddle before that state turns back. Otherwise it's the collisions times the chance of its likeliest reaction that leaves its central atom there. It has a range where a product can fall back or carry that atom off, or where the whole molecule, if it ignored its neighbours, would fill most sites but leaves within a second, as the further step that uses that state up takes a second or no time. Where r²SCAN+rVV10 has a by-product leave within that second, its calculated exit is the further step, and gives no range.", "log10_of_the_precursor's_uptake_on_TiN(100)_over_that_on_SiO₂": {"r²SCAN+rVV10": [0.0, 0.0, 0.0], "rev-vdW-DF2": [0.0, 0.0, 0.2], "optB88-vdW": [0.0, 0.0, 0.0], "spread": [0.0, 0.0, 0.2]}, "at_250_C": "By r²SCAN+rVV10, on TiN(100) the precursor binds by 4.1 eV and stays, and is assumed to be taken up at every collision, which is an upper limit, as any barrier on its way in is left out. On SiO₂ the precursor is taken up by reacting (O–H* + Hf(OiPr)₄ → O–Hf(OiPr)₃* + iPrOH), at about 10^4 s⁻¹. Its calculated uptake is within tenfold on the two by all 3 methods. It's over 1 s⁻¹ on both by all 3 methods."}, "run_times": {"about": "Measured hours of all the calculations that this pair draws on, most of which other records share. A card is a GPU.", "programs": ["dft", "dft", "PET-MAD-S 1.6.0", "dft-python", "simple-dftd3 1.7"], "r²SCAN+rVV10": {"core_hours": 2642.79}, "rev-vdW-DF2": {"core_hours": 109.13}, "optB88-vdW": {"core_hours": 95.44}, "HSE06-D3(BJ)": {"core_hours": 0.1, "card_hours": 0.03}, "ωB97M-V": {"core_hours": 0.24, "card_hours": 0.08}, "searches, and other runs": {"core_hours": 315.99, "card_hours": 0.06}}}